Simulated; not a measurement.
{"fragment": "AlCl2", "formula": "AlCl2", "face": "RhAl(110)", "about": "Part of a network of reactions for the thermal atomic layer deposition of RhAl on itself. The slab was cut from the crystal at rev-vdW-DF2's lattice (a = 2.990 Å), and is 6.4 Å thick, with its lowest 50% of atoms held and Al and Rh outermost. In rev-vdW-DF2 it had the lowest surface energy of 8 endings of 5 low-index faces that aren't polar, each in its smallest cell, at chemical potentials midway between those of the film's equilibria with its two neighbouring solids. In rev-vdW-DF2's tests of this slab with Cl, CO and an adatom, a finer k-mesh than the energies' moved an energy of adsorption by up to 0.04 eV (2.3%), a wider cell (where the site was the same) by 0.009 eV (0.5%), and more held layers by 0.06 eV (3.7%), where the percentages are of those energies' mean size.", "method": "Plane-wave PAW DFT. rev-vdW-DF2 made the structures and vibrations, from starts that learned potentials proposed, and r²SCAN+rVV10, optB88-vdW and RPBE are single points on those structures. optB88-vdW is close kin to rev-vdW-DF2, so their agreement shows little, and RPBE has no dispersion, so it binds large fragments too weakly. A star marks what is adsorbed. Each fragment is alone in its cell on a clean face, where a film that grows is crowded and rough. Energies are electronic, with no zero-point energy unless they say so. The slab is Al32Rh32, with its lowest 32 atoms held, in a cell of 1.01 nm² by 22.5 Å, with a dipole correction. Its k-mesh is 2×2 shifted for structures and 3×3 for energies, which are extrapolated from a Gaussian smearing of 0.2 eV. Each energy had a search for lower electronic states. rev-vdW-DF2's also tested for a magnet, and the other methods have spin only where it found one. Free molecules and solids were relaxed in rev-vdW-DF2 too, in cells and meshes of their own, and each method has one cutoff for them and the slab. Atoms count as bonded within 1.22 times the sum of their covalent radii plus 0.1 Å, and hollows of different stacking aren't told apart. Wavenumbers are with the slab held still, so by the reduced mass the stretch of a bond to one of its atoms is too low, by up to about half where that atom is much the lighter.", "search": "The learned potential PET-MAD relaxed 112 starts, which were made by docking it at random sites. It then tried 64 changes to the lowest. Another learned potential relaxed 144 more starts. DFT relaxed 6 of the proposed structures.", "known_errors": ["Against 9 binding energies of H, O and small molecules on Ru, Rh and Ir, derived from measurements, the mean absolute error was 0.33 eV (29% of the mean size) in rev-vdW-DF2, 0.49 (43%) in r²SCAN+rVV10, 0.33 (29%) in optB88-vdW and 0.29 (25%) in RPBE. In rev-vdW-DF2, all of them were too strong. RPBE's error is mostly that of NH₃ and two alkanes, which it binds too weakly or not at all. In rev-vdW-DF2, 7 differences between them of over 0.2 eV (0.61 on average) were 25% off, and 100% had the right sign. So rev-vdW-DF2 missed our pass mark (0.2 eV and 25%, with differences under 50% off and 85% right in sign). Trends between faces are barely tested. No measured case had a halogen, a precursor or a large ligand, or was on Mo or a compound.", "In all 26 whole reactions that were checked against tabulated enthalpies (of metal halides, carbonyls and RuO₄), all four methods put the way from the gaseous precursor to the film too far uphill, by a mean 1.6 to 1.9 eV a molecule (47% to 57% of the mean size). Their spread doesn't show this error, and how it's shared among the steps is unknown.", "A random 75 early fragments were searched again, about three times as hard and from another seed. In rev-vdW-DF2 that found a state over 0.1 eV lower (3% of a mean formation energy) in 6 of them, by at most 0.8 eV. The larger ones among them had had about 50 to 65 starts on PET-MAD, where later ones have 112."], "first_starts_that_became_something_else_on_PET-MAD": {"AlCl* + Cl*": 19}, "formation_energy_eV": {"reaction": "Al(solid) + 2 HCl(g) → AlCl2* + H2(g)", "rev-vdW-DF2": -3.83, "r²SCAN+rVV10": -4.02, "optB88-vdW": -4.04, "RPBE": -3.16, "range": "0.88 eV, 23% of their mean size (0.21 eV without RPBE)", "signs": "agree"}, "in_rev-vdW-DF2": {"bonded": "Al to 2 Al and 2 Rh; Cl to 1 Al", "bonds_to_the_slab_Å": {"Al1–Rh(s)": [2.53, 2.53], "Al1–Al(s)": [2.82, 2.95], "Cl2–Al(s)": [2.6]}, "own_bonds_Å": {"Al1–Cl2": 2.24, "Al1–Cl3": 2.12}, "bader_charge_e": 0.35, "bader_charges_e": {"Al1": 1.99, "Cl2": -0.83, "Cl3": -0.8}, "work_function_eV": {"clean": 5.05, "with_it": 5.59}, "d_band_centre_of_the_bonded_atoms_when_clean_eV": -1.61, "largest_move_of_a_slab_atom_Å": 0.13, "wavenumbers_cm-1": "38 47 68 113 119 125 204 377 518", "poses_and_their_eV_above_it_on_the_structures_mesh": [["Al to 2 Al and 2 Rh; Cl to 1 Al", 0.0], ["Al to 2 Al and 2 Rh", 0.02], ["Al to 1 Rh; Cl to 1 Rh", 0.19]], "structure_Å": "Al1 0.00 0.00 1.93; Cl2 -1.72 1.21 2.70; Cl3 1.12 -0.79 3.54; Al(s) 1.80 -1.27 -0.03; Al(s) -1.76 1.24 0.10; Rh(s) 0.88 1.17 -0.14; Rh(s) -0.81 -1.22 -0.14"}, "run_times": ["a search for a fragment's poses with the learned potential PET-MAD (67 atoms): 265 s on 16 vCPUs (AMD EPYC).", "relaxations with a learned potential, and not DFT (67 atoms): 18 s on one shared H100.", "rev-vdW-DF2 relaxation of a slab, 7 runs (64 to 67 atoms): 21 to 105 s each on 16 vCPUs (AMD EPYC, Intel Xeon).", "rev-vdW-DF2 single point on a slab, with a search for lower electronic states, 4 runs (64 to 67 atoms): 12 to 453 s each on 16 vCPUs (AMD EPYC, Intel Xeon).", "r²SCAN+rVV10 single point on a slab, with a search for lower electronic states, 2 runs (64 to 67 atoms): 55 to 82 s each on 16 vCPUs (AMD EPYC).", "optB88-vdW single point on a slab, with a search for lower electronic states, 2 runs (64 to 67 atoms): 19 to 34 s each on 16 vCPUs (AMD EPYC, Intel Xeon).", "RPBE single point on a slab, with a search for lower electronic states, 2 runs (64 to 67 atoms): 16 to 17 s each on 16 vCPUs (AMD EPYC).", "rev-vdW-DF2 force constants of an adsorbate by finite differences in the DFT code (67 atoms): 119 s on 16 vCPUs (AMD EPYC)."]}